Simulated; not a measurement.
{"formula": "CdSnP2", "space_group": "I-42d", "property": "the electronic and static permittivities, Born charges and optical vibrations at Γ", "method": {"name": "the dielectric response, starting from the crystal as relaxed in HSE06+D3", "program": "our DFT code", "run_in": "HSE06+D3", "as_run": ["Our DFT code calculated the response to a field and the vibrations at Γ by perturbation theory in HSE06+D3, for the relaxed crystal. The force constants come from a coarser k-mesh than usual, and are corrected by the change that r²SCAN shows between the two."], "by_quantity": ["birefringence: HSE06+D3, of the electrons alone, at long wavelengths; in size", "refractive index: HSE06+D3, of the electrons alone, at long wavelengths"], "in_general": "Perturbation theory gives the electronic permittivity and, except in most magnets, the Born charges. Where it can't take the ground state's functional, another stands in. Harmonic vibrations give the ions' part. Against measurements, r²SCAN's electronic permittivity was typically 5% off (HSE06's 2%), at worst 31% high or 66% low, and the top frequency 3%. Across 120 crystals, r²SCAN's static permittivity was typically 4% off below 20, and 21% above. Our DFT code gives the electrons' response and force constants. A repeat uses VASP. Our own scripts take slopes where runs give only forces or Berry phases, impose symmetry and sum rules, find the modes, and apply Gonze and Lee's formulas."}, "notes": ["Our DFT code calculated the response to a field and the vibrations at Γ by perturbation theory in HSE06+D3, for the relaxed crystal. The force constants come from a coarser k-mesh than usual, and are corrected by the change that r²SCAN shows between the two."], "values": {"electronic_permittivity": 9.47, "static_permittivity": 11.8, "refractive_index": 3.077, "birefringence": 0.028, "lowest_optical_vibration_at_Γ_in_cm⁻¹": 59, "highest_vibration_at_Γ_without_the_longitudinal_shift_in_cm⁻¹": 372, "highest_vibration_at_Γ_with_the_longitudinal_shift_in_cm⁻¹": 382}, "structure": {"cell": {"a": 5.856, "c": 11.427}, "sites": [["Cd", "4a", 0, 0, 0], ["Sn", "4b", 0, 0, 0.5], ["P", "8d", 0.2576, 0.25, 0.125]], "relaxed_in": "HSE06+D3", "starting_structure": "a calculated one from the Materials Project"}, "notes_on_the_results": {"notes": ["Electronic permittivity ε∞, with the ions held: 9.41 in the plane of a and b and 9.58 along c, with a mean of 9.47. Well below the gap and above the vibrations, the mean gives a refractive index of 3.077, and the birefringence is 0.028, with the higher index for a field along c.", "Born charges in e, as means over directions: Cd +1.99, Sn +2.65, P −2.32.", "Static permittivity, with the ions free and the cell held: 11.8 in the plane of a and b and 11.9 along c, with a mean of 11.8. Of the 2.36 that the ions add to the mean, 0.69 comes from the vibration at 329 cm⁻¹ (kinetic energy 79% P and 18% Sn), 0.65 from that at 291 cm⁻¹ (82% P and 12% Cd) and 0.60 from that at 294 cm⁻¹ (85% P and 14% Cd). The lowest vibration that adds 0.1 or more is at 155 cm⁻¹ (49% Sn and 48% Cd), and adds 0.11. The polar vibrations' mean frequency, weighted by what each adds and taken over inverse squares, is 291 cm⁻¹. That leaves out those under 155 cm⁻¹, which together add only 0.02.", "Optical vibrations at Γ, without the longitudinal shift, in cm⁻¹: 59* (×2), 77*, 80, 98* (×2), 155* (×2), 182, 291*, 294* (×2), 301, 316, 329* (×2), 350, 358, 360* (×2), 372*. Those marked * are infrared-active. The lowest one's kinetic energy is 70% Cd, 16% Sn and 14% P, and the highest one's 87% P and 12% Sn. With the field that a long polar wave brings, the highest frequency in any direction is 382 cm⁻¹."]}, "run_times": {"this_calculation": ["Our DFT code, HSE06+D3 DFPT Γ-point phonons with their ground state (8 atoms, 32 k-points): 5.3 min on 16 vCPUs (AMD EPYC).", "Our DFT code, r²SCAN DFPT Γ-point phonons with their ground state (8 atoms, 32 k-points): 1.7 min on 4 vCPUs (AMD EPYC).", "Our DFT code, r²SCAN DFPT Γ-point phonons with their ground state (8 atoms, 147 k-points): 82 s on 16 vCPUs (AMD EPYC).", "Our DFT code, HSE06 single point (8 atoms, 75 k-points): 26 s on 16 vCPUs (AMD EPYC).", "Our DFT code, HSE06 DFPT permittivity and Born charges with their ground state (8 atoms, 75 k-points, 1,440-point non-uniform k-mesh for the field's response in a reduced basis, 2×2×2 k-mesh for the exact exchange in that response): 23 min on 32 vCPUs (AMD EPYC).", "Together these used 15 vCPU-hours."]}}